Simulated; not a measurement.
{"material": "Pd2Al3", "structure_type": "D513", "space_group": "P-3m1 (164)", "method": "Plane-wave PAW DFT, on a perfect, fully ordered crystal. r²SCAN, PBEsol and RPBE each relaxed it at 0 K within its space group, and searched its primitive cell for a lower electronic or magnetic state. Each keeps its own lattice. The main method is r²SCAN, whose lattice and moments any further method takes, with no such search. Spin–orbit coupling is left out unless it's named. Each film or square line is a flawless single crystal at 295 K, with the bulk's bands, and with walls that are assumed to scatter every electron diffusely. Grain boundaries, liners, surface states and confinement are left out, so the narrowest widths only show that model's limit. It's solved in the relaxation-time approximation, in which each state takes the transport time of the nearest patch of the Fermi surface in the bulk's full Boltzmann solution for scattering by phonons. A mean is over 192 evenly spread orientations, as for long grains in series.", "lab_check": "This model passed its lab check on elemental metals' films. With diffuse faces the main method differed from 16 measured rises in resistivity of thin single-crystal films, of 6 elemental metals and nearly all from one laboratory, by 39% on average (12 too low), where our limit for passing is 50%, and gave about half of the one magnet's. It differed from 12 less certain values by a factor of 1.5 on average. An earlier study of this model missed a stricter limit on more films. Lines are unchecked. No compound has a firm check.", "conventional_cell_by_method": {"r²SCAN": {"a_A": 4.2179, "c_A": 5.1622}, "PBEsol": {"a_A": 4.206, "c_A": 5.1489}, "RPBE": {"a_A": 4.2769, "c_A": 5.238}}, "primitive_cell_in_r²SCAN": {"vectors_A": [[4.2179, 0.0, 0.0], [-2.109, 3.6528, 0.0], [0.0, 0.0, 5.1622]], "fractional_sites": [["Al", 0.0, 0.0, 0.0], ["Al", 0.3333, 0.6667, 0.6458], ["Al", 0.6667, 0.3333, 0.3542], ["Pd", 0.3333, 0.6667, 0.157], ["Pd", 0.6667, 0.3333, 0.843]]}, "largest_difference_from_a_fuller_solution_on_the_Cartesian_axes_at_5_to_20_nm_percent": {"r²SCAN": 0.8, "PBEsol": 1.1, "RPBE": 0.9, "r²SCAN with spin–orbit coupling": 0.8}, "widths_nm": [2, 3, 4, 5, 7, 10, 15, 20, 30, 50], "mean_resistivity_uohm_cm": {"r²SCAN": {"bulk": 6.3, "film": [35.7, 27.2, 22.7, 19.8, 16.4, 13.6, 11.3, 10.1, 8.81, 7.76], "line": [80.9, 56.5, 44.2, 36.8, 28.2, 21.7, 16.5, 13.9, 11.3, 9.2]}, "PBEsol": {"bulk": 6.34, "film": [34.8, 26.6, 22.2, 19.4, 16.1, 13.4, 11.2, 9.98, 8.76, 7.75], "line": [78.1, 54.7, 42.8, 35.6, 27.4, 21.1, 16.2, 13.7, 11.1, 9.13]}, "RPBE": {"bulk": 7.29, "film": [36.7, 28.2, 23.6, 20.7, 17.3, 14.5, 12.2, 11.0, 9.71, 8.69], "line": [80.1, 56.3, 44.3, 37.0, 28.6, 22.2, 17.2, 14.7, 12.1, 10.1]}, "r²SCAN with spin–orbit coupling": {"bulk": 6.47, "film": [36.2, 27.6, 23.0, 20.2, 16.7, 13.9, 11.5, 10.3, 9.01, 7.95], "line": [82.0, 57.3, 44.8, 37.3, 28.6, 22.0, 16.8, 14.2, 11.5, 9.41]}}, "least_and_most_of_the_orientations_tried_in_r²SCAN_uohm_cm": {"film": {"5 nm": [14.0, 28.0], "10 nm": [10.2, 18.3], "20 nm": [7.95, 13.0]}, "line": {"5 nm": [26.8, 48.7], "10 nm": [16.6, 27.9], "20 nm": [11.1, 17.3]}}, "by_top_face_in_r²SCAN_uohm_cm": {"(0001), with the current along [11-20]": {"film": {"5 nm": 16.3, "10 nm": 11.2, "20 nm": 8.38}, "line": {"5 nm": 30.0, "10 nm": 17.9, "20 nm": 11.7}}, "(0001), with the current at right angles to [11-20]": {"film": {"5 nm": 16.3, "10 nm": 11.2, "20 nm": 8.38}, "line": {"5 nm": 28.7, "10 nm": 17.2, "20 nm": 11.3}}, "(10-10), with the current along [-12-10]": {"film": {"5 nm": 18.6, "10 nm": 12.6, "20 nm": 9.15}, "line": {"5 nm": 30.0, "10 nm": 17.9, "20 nm": 11.7}}, "(10-10), with the current at right angles to [-12-10]": {"film": {"5 nm": 20.1, "10 nm": 14.8, "20 nm": 11.6}, "line": {"5 nm": 30.4, "10 nm": 20.6, "20 nm": 14.7}}, "(11-20), with the current along [0001]": {"film": {"5 nm": 18.6, "10 nm": 14.2, "20 nm": 11.3}, "line": {"5 nm": 30.4, "10 nm": 20.6, "20 nm": 14.7}}, "(11-20), with the current at right angles to [0001]": {"film": {"5 nm": 14.8, "10 nm": 10.8, "20 nm": 8.38}, "line": {"5 nm": 28.7, "10 nm": 17.2, "20 nm": 11.3}}, "(10-11), with the current along [-12-10]": {"film": {"5 nm": 17.1, "10 nm": 11.8, "20 nm": 8.84}, "line": {"5 nm": 29.9, "10 nm": 17.9, "20 nm": 11.6}}, "(10-11), with the current at right angles to [-12-10]": {"film": {"5 nm": 27.4, "10 nm": 18.0, "20 nm": 12.7}, "line": {"5 nm": 47.7, "10 nm": 27.3, "20 nm": 16.9}}}, "mean_resistivity_of_a_10_nm_line": {"range_across_methods_as_percent_of_their_mean": 5.1, "over_copper's_in_the_same_functional": {"r²SCAN": 2.67, "PBEsol": 2.63, "RPBE": 2.56, "r²SCAN with spin–orbit coupling": 2.71}}, "mean_resistivity_of_a_5_nm_line": {"range_across_methods_as_percent_of_their_mean": 4.5, "over_copper's_in_the_same_functional": {"r²SCAN": 2.53, "PBEsol": 2.48, "RPBE": 2.4, "r²SCAN with spin–orbit coupling": 2.57}}, "run_times": ["r²SCAN relaxation of the crystal, with a search for lower electronic states, in the DFT code (5 atoms): 51 s on 16 vCPUs (AMD EPYC).", "PBEsol relaxation of the crystal, with a search for lower electronic states, in the DFT code (5 atoms): 40 s on 32 vCPUs (AMD EPYC).", "RPBE relaxation of the crystal, with a search for lower electronic states, in the DFT code (5 atoms): 40 s on 32 vCPUs (AMD EPYC).", "r²SCAN phonons and phonon-limited resistivity, in the DFT code (5 atoms): 549 s on 32 vCPUs (AMD EPYC).", "PBEsol phonons and phonon-limited resistivity, in the DFT code (5 atoms): 423 s on 32 vCPUs (AMD EPYC).", "RPBE phonons and phonon-limited resistivity, in the DFT code (5 atoms): 441 s on 32 vCPUs (AMD EPYC).", "r²SCAN with spin–orbit coupling phonons and phonon-limited resistivity, in the DFT code (5 atoms): 2,696 s on 32 vCPUs (AMD EPYC)."]}